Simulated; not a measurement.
{"what": "Decomposition of IrCl(CO)3 in the gas", "formula": "IrC3O3Cl", "about": "The first step by which one uncharged molecule falls into two, in the gas, which competes with atomic layer deposition. Routes of several steps, chains of radicals, reactions between molecules and those on surfaces weren't searched, and any of them can be far faster. The molecule is a precursor, a co-reactant or a possible by-product of a cycle that deposits a conductor, and may never have been made. Formulas show which atoms are joined, and no multiple bonds.", "method": {"program": "The DFT code, in Gaussian basis sets, with all electrons and scalar relativity (X2C), but for the values that are marked as in plane waves.", "search": "The learned potential OrbMol-v2 searched each species' shapes, conformers and spins. It also ranked the breaking of every bond outside a ring, and the usual eliminations, in which an atom or group moves through a ring of up to six to another that then leaves. It sought the saddles of up to six with low products. DFT followed the loss of each ligand from a metal, and what the potential found likeliest of the rest. Retro-ene steps, those that break two bonds of a ring, and most within one alkyl group weren't searched.", "structures": "The lowest few forms of each low spin, and the saddles, were relaxed in PBE0-D3(BJ), which also gave the harmonic vibrations. That used x2c-TZVPPall on C and H, and the energies' basis on other atoms.", "energies": "Single points on those structures, each with a search for lower electronic states, in x2c-TZVPPall (quadruple zeta from K on) with added diffuse functions, and with no counterpoise correction. Open shells are unrestricted, and so is a singlet where that lowers it. Each species has the spin that is lowest in ωB97M-V, which is the main method, and a saddle has the molecule's. ωB97M(2) is a double hybrid, which can fail badly for a partly filled d shell.", "CCSD(T)": "On restricted Hartree–Fock orbitals, in x2c-TZVPPall, plus MP2's change on going to x2c-QZVPPall with added diffuse functions. Hf to Hg instead have cc-pwCVTZ-PP and cc-pwCVQZ-PP, with core potentials. The valence is correlated, with any shells just under it. It isn't extrapolated to a complete basis.", "plane_waves": "Four functionals that are used on metals' surfaces are shown for comparison, and enter no rate. They are PAW single points on the same structures and spins, with 10 Å or more between periodic images, and cutoffs centred on 510 or 570 eV. RPBE has no dispersion, and optB88-vdW is close kin to rev-vdW-DF2, so their agreement shows little.", "thermal_terms": "An ideal gas of rigid rotors with unscaled harmonic vibrations, in one conformer. The entropy of modes under about 100 cm⁻¹ is damped by Grimme's formula. All the methods share these terms, and the spin–orbit shift.", "charges_and_bond_orders": "Intrinsic charges come from the DFT code's own form of intrinsic atomic orbitals, and bond orders are Wiberg–Mayer indices in similar orbitals.", "rates": "A channel with a saddle has transition-state theory's rate, with no tunnelling. One without is a rough ceiling, as no path was calculated: the equilibrium constant, times the rate at which its products would rejoin at every collision of hard spheres 5 Å across. That ceiling and kT/h cap every channel. A barrier to rejoining, a change of spin or the need to line up can make the real rate lower by powers of ten. Each is then slowed to 100 Pa of N2 by Lindemann and Hinshelwood's formula, with strong collisions and harmonic states. They're forward rates alone, and an error of 10 kJ/mol changes one 8-fold at 300 °C. The shared entropies' error can be tenfold too, and isn't in the spread."}, "check_against_measurements": "On 25 measured binding enthalpies of neutral ligands (mostly CO on transition metals, and amines and ethers on group 13), ωB97M-V is off by a mean of 13 kJ/mol (12%), and misses the marks that were set beforehand. On 30 measured transition metals' bond enthalpies (nearly all to F, Cl or methyl, and none of them to Zr or Hf), ωB97M-V is off by a mean of 18 kJ/mol (4.8%), and passes the marks that were set beforehand. Those had too few cases like this molecule's fastest channel to check it. Against 5 measured rates of silanes' and aluminium alkyls' eliminations at high pressure, the rates were off by a mean factor of 18.1 in ωB97M-V, 19.8 in PBE0-D3(BJ) and 86.0 in r²SCAN-D4. As free-energy barriers, in ωB97M-V, 8 differences between them of over 0.2 eV (0.68 on average) were 29% off, and 100% had the right sign. So ωB97M-V missed our pass mark (tenfold, with differences under 50% off and 85% right in sign). No transition metal's rate was checked, nor the slowing at low pressure.", "searched": {"starts_of_the_molecule": 26, "channels_ranked_by_the_learned_potential": 4, "saddles_sought": 0, "saddles_that_it_found": 0}, "channels": [{"reaction": "IrCl(CO)3 → IrCl(CO)2 + CO", "how": "a ligand leaves the metal", "products_less_the_molecule": {"enthalpy_at_298_K_kJ_per_mol": {"ωB97M-V": 141.3, "PBE0-D3(BJ)": 150.9, "r²SCAN-D4": 149.9, "ωB97M(2)": 146.9, "CCSD(T)": 136.5}, "agreement": "They agree on its sign, and span 14 kJ/mol, or 10% of ωB97M-V's.", "the_same_in_plane_waves": {"rev-vdW-DF2": 140.9, "r²SCAN+rVV10": 149.9, "optB88-vdW": 139.7, "RPBE": 115.1}, "spin–orbit_shift_within_those_kJ_per_mol (self-consistent two-component PBE0's)": -0.1, "PBE0-D3(BJ)_entropy_at_298_K_and_1_bar_J_per_mol_K": 150}, "ceiling_on_the_forward_rate_at_300_°C": {"log10_per_s_in_100_Pa_of_N2": {"ωB97M-V": 2.7, "PBE0-D3(BJ)": 2.1, "r²SCAN-D4": 2.2, "ωB97M(2)": 2.3, "CCSD(T)": 2.9}, "in_ωB97M-V": {"at_high_pressure": {"log10_per_s": 5.0, "Arrhenius_energy_kJ_per_mol": 140, "log10_of_the_prefactor_per_s": 17.7}, "log10_of_the_share_of_10_Pa_of_this_reactant_that_this_step_alone_would_split_at_equilibrium": -0.5}}}, {"reaction": "IrCl(CO)3 → Ir(CO)3 + Cl", "how": "a ligand leaves the metal", "products_less_the_molecule": {"enthalpy_at_298_K_kJ_per_mol": {"ωB97M-V": 392.3, "PBE0-D3(BJ)": 380.5, "r²SCAN-D4": 378.4, "ωB97M(2)": 396.6, "CCSD(T)": 386.5}, "agreement": "They agree on its sign, and span 18 kJ/mol, or 5% of ωB97M-V's.", "the_same_in_plane_waves": {"rev-vdW-DF2": 375.1, "r²SCAN+rVV10": 380.1, "optB88-vdW": 370.8, "RPBE": 342.6}, "spin–orbit_shift_within_those_kJ_per_mol (self-consistent two-component PBE0's)": -5.4, "PBE0-D3(BJ)_entropy_at_298_K_and_1_bar_J_per_mol_K": 139}, "ceiling_on_the_forward_rate_at_300_°C": {"log10_per_s_in_100_Pa_of_N2": {"ωB97M-V": -18.5, "PBE0-D3(BJ)": -17.5, "r²SCAN-D4": -17.3, "ωB97M(2)": -18.9, "CCSD(T)": -18.0}, "in_ωB97M-V": {"at_high_pressure": {"log10_per_s": -18.5, "Arrhenius_energy_kJ_per_mol": 393, "log10_of_the_prefactor_per_s": 17.2}, "log10_of_the_share_of_10_Pa_of_this_reactant_that_this_step_alone_would_split_at_equilibrium": -12.2}}}], "these_channels_together": {"conditions": "10 Pa of the vapour in 100 Pa of N2. In ωB97M-V at 300 °C the fastest is IrCl(CO)3 → IrCl(CO)2 + CO, which has only a ceiling. It's for single molecules, with no oligomer counted.", "fastest_of_them_at_300_°C": "the same in every method", "log10_of_the_ceiling_on_the_forward_rate_per_s": {"100 °C": {"ωB97M-V": -2.8, "PBE0-D3(BJ)": -3.8, "r²SCAN-D4": -3.7, "ωB97M(2)": -3.4, "CCSD(T)": -2.2}, "200 °C": {"ωB97M-V": 0.7, "PBE0-D3(BJ)": -0.1, "r²SCAN-D4": 0.0, "ωB97M(2)": 0.2, "CCSD(T)": 1.0}, "300 °C": {"ωB97M-V": 2.7, "PBE0-D3(BJ)": 2.1, "r²SCAN-D4": 2.2, "ωB97M(2)": 2.3, "CCSD(T)": 2.9}, "400 °C": {"ωB97M-V": 3.9, "PBE0-D3(BJ)": 3.5, "r²SCAN-D4": 3.6, "ωB97M(2)": 3.7, "CCSD(T)": 4.1}}, "spread_across_methods_in_powers_of_ten": {"100 °C": 1.6, "200 °C": 1.1, "300 °C": 0.8, "400 °C": 0.6}, "°C_at_which_the_ceiling_on_the_forward_rate_reaches_0.01_per_s": {"ωB97M-V": 115, "PBE0-D3(BJ)": 140, "r²SCAN-D4": 140, "ωB97M(2)": 130, "CCSD(T)": 105}, "°C_at_which_IrCl(CO)3 → IrCl(CO)2 + CO_alone_would_split_1%_of_10_Pa_of_its_reactant_at_equilibrium": {"ωB97M-V": 190, "PBE0-D3(BJ)": 220, "r²SCAN-D4": 215, "ωB97M(2)": 205, "CCSD(T)": 175}}, "species": [{"species": "IrCl(CO)3", "spin_in_ωB97M-V": "singlet", "spins_relaxed_in_DFT": ["singlet", "triplet"], "in_PBE0-D3(BJ)": {"ligands": [{"ligand": "CO", "count": 2, "distances_Å": {"Ir–C": [1.928]}, "summed_bond_order": 0.79, "intrinsic_charge_e": 0.07}, {"ligand": "CO", "count": 1, "distances_Å": {"Ir–C": [1.85]}, "summed_bond_order": 1.07, "intrinsic_charge_e": -0.06}, {"ligand": "Cl", "count": 1, "distances_Å": {"Ir–Cl": [2.315]}, "summed_bond_order": 0.45, "intrinsic_charge_e": -0.5}], "centre's_charge_e": {"intrinsic": 0.42, "Bader": 0.68}, "dipole_moment_D": 2.28, "highest_filled_level_eV": -7.77, "orbital_gap_eV": 4.61, "zero_point_energy_kJ_per_mol": 70.8, "entropy_at_298_K_J_per_mol_K": 401, "atoms_Å": "Ir 0.000 0.000 0.000; C -0.101 -0.708 -1.790; O -0.144 -1.125 -2.837; C -1.826 0.296 0.054; O -2.951 0.479 0.087; C 0.232 0.683 1.788; O 0.383 1.079 2.833; Cl 2.284 -0.369 -0.068"}}, {"species": "IrCl(CO)2", "spin_in_ωB97M-V": "singlet", "spins_relaxed_in_DFT": ["singlet", "triplet"], "in_PBE0-D3(BJ)": {"ligands": [{"ligand": "CO", "count": 2, "distances_Å": {"Ir–C": [1.811]}, "summed_bond_order": 1.22, "intrinsic_charge_e": 0.0}, {"ligand": "Cl", "count": 1, "distances_Å": {"Ir–Cl": [2.21]}, "summed_bond_order": 0.61, "intrinsic_charge_e": -0.46}], "centre's_charge_e": {"intrinsic": 0.45, "Bader": 0.64}, "atoms_Å": "Ir 0.000 0.000 0.000; C -0.579 1.715 0.073; O -0.958 2.786 0.186; C 0.313 0.406 -1.737; O 0.533 0.598 -2.841; Cl 0.218 -1.731 1.357"}}, {"species": "CO", "spin_in_ωB97M-V": "singlet", "in_PBE0-D3(BJ)": {"bond_lengths_Å": {"C–O": [1.12]}, "atoms_Å": "C 0.000 0.000 0.000; O -1.112 0.001 -0.160"}}, {"species": "Ir(CO)3", "spin_in_ωB97M-V": "doublet", "spins_relaxed_in_DFT": ["doublet"], "in_PBE0-D3(BJ)": {"ligands": [{"ligand": "CO", "count": 2, "distances_Å": {"Ir–C": [1.917]}, "summed_bond_order": 0.89, "intrinsic_charge_e": -0.11}, {"ligand": "CO", "count": 1, "distances_Å": {"Ir–C": [1.842]}, "summed_bond_order": 1.1, "intrinsic_charge_e": -0.07}], "centre's_charge_e": {"intrinsic": 0.28, "Bader": 0.41}, "atoms_Å": "Ir 0.000 0.000 0.000; C 1.259 1.164 -0.858; O 2.036 1.848 -1.330; C 0.988 -0.388 1.505; O 1.601 -0.628 2.437; C -1.549 -1.052 0.412; O -2.447 -1.690 0.697"}}, {"species": "Cl", "spin_in_ωB97M-V": "doublet"}], "relaxed_again_in_plane_waves": {"method": "From the same search, relaxed in rev-vdW-DF2 with the spin held, and with vibrations by finite differences. Its entropy is harmonic, at 1 bar, with softer modes raised to 50 cm⁻¹.", "species": [{"species": "IrCl(CO)3", "in_rev-vdW-DF2": {"spin": "singlet", "entropy_at_298_K_J_per_mol_K": 417, "wavenumbers_cm⁻¹_(imaginary_as_negative)": "17 74 83 86 100 341 353 382 412 478 488 520 531 576 577 2020 2046 2136", "unsettled_with_a_force_of_eV_per_Å": 0.092}}]}, "run_times": ["search over shapes, conformers and spins, with the learned potential OrbMol-v2, 4 runs (2 to 8 atoms): 9 to 41 s each on 4 vCPUs (AMD EPYC, Intel Xeon).", "rev-vdW-DF2 relaxations and vibrations in plane waves, in the DFT code (8 atoms): 4,681 s on 8 vCPUs (AMD EPYC).", "single points in four functionals in plane waves, in the DFT code, 6 runs (1 to 8 atoms): 57 to 276 s each on 8 vCPUs (AMD EPYC).", "PBE0-D3(BJ) relaxations and vibrations, in the DFT code (8 atoms): 2,348 s on 8 vCPUs (AMD EPYC).", "single points in four functionals, with PBE0's charges and bond orders, in the DFT code (8 atoms): 159 s on 8 vCPUs (AMD EPYC).", "survey of the ways to fall apart, with the learned potential OrbMol-v2 (8 atoms): 35 s on 4 vCPUs (AMD EPYC).", "PBE0 single points without and with spin–orbit coupling, in the DFT code, 5 runs (2 to 8 atoms): 3 to 45 s each on 4 vCPUs (AMD EPYC).", "CCSD(T) in a triple-zeta basis, and MP2 in a quadruple-zeta one, in the DFT code, 3 runs (6 to 8 atoms): 52 to 466 s each on 16 vCPUs (AMD EPYC).", "PBE0-D3(BJ) relaxations and vibrations, in the DFT code, 4 runs (1 to 7 atoms): 5 to 3,326 s each on 4 vCPUs (AMD EPYC).", "single points in four functionals, with PBE0's charges and bond orders, in the DFT code, 4 runs (1 to 7 atoms): 4 to 209 s each on 4 vCPUs (AMD EPYC).", "CCSD(T) in a triple-zeta basis, and MP2 in a quadruple-zeta one, in the DFT code, 2 runs (1 to 2 atoms): 3 to 4 s each on 4 vCPUs (AMD EPYC)."]}